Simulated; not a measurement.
{"formula": "Ag2Bi2Al2S3Cl8", "space_group": "P-62c", "property": "refractive index and optical absorption", "method": {"name": "r²SCAN with spin–orbit coupling, by independent particles, with the shift that would give HSE06's gap without the coupling, and without excitons, local fields or phonons", "program": "dft", "known_error": "In our tests it missed 15 measured gaps of compounds of Tl, Pb or Bi by 0.4 eV on average, mostly too low, and eight refractive indices were 4% too high."}, "notes": ["Each transition is smeared by 0.1 eV, which limits how well an onset is placed.", "Local fields would lower the index and the absorption most for light polarised perpendicular to its layers. In our tests on four layered semiconductors, that index less the one within the layers was 0.2 to 0.6 too high, so a large birefringence may be half the real one, and a small one many times too small or of the wrong sign.", "The remaining notes are on the crystal's structure and ground state.", "r²SCAN+rVV10 puts Cu's and Ag's filled d levels too high, so such a compound's gap is typically 1 to 2 eV too narrow, and can close.", "With spin–orbit coupling a gap in r²SCAN+rVV10 is usually too narrow, so it needn't be nearer the real one than the gap without."], "caution": "Some of these results are doubtful; see the notes after them.", "values": {"refractive_index_at_long_wavelengths": 2.13, "electronic_permittivity": 4.55, "refractive_index_at_589_nm": 2.37, "refractive_index_at_589_nm_by_polarisation": {"across c": 2.48, "along c": 2.14}, "birefringence_at_long_wavelengths": 0.126, "birefringence_at_589_nm": 0.347, "abbe_number": null, "onset_of_direct_absorption_at_1_per_μm_eV": 2.1, "onset_above_band_gap_eV": 0.05, "onset_of_direct_absorption_at_10_per_μm_eV": 2.81, "direct_absorption_at_589_nm_per_μm": 1.1, "efficiency_of_an_ideal_solar_cell_0.5_μm_thick_by_direct_absorption_percent": 19.9}, "structure": {"cell": {"a": 6.892, "c": 22.016}, "sites": [["Ag", "2b", 0, 0, 0.25], ["Ag", "2c", "1/3", "2/3", 0.25], ["Bi", "4f", "1/3", "2/3", 0.6709], ["Al", "4f", "1/3", "2/3", 0.0802], ["S", "6h", 0.3794, 0.0475, 0.25], ["Cl", "4f", "1/3", "2/3", 0.5157], ["Cl", "12i", 0.099, 0.7592, 0.1165]], "relaxed_in": "r²SCAN+rVV10", "starting_structure": "a calculated one from the Materials Project"}, "ground_state": {"method": "r²SCAN+rVV10", "program": "dft", "energy_above_hull_meV_per_atom": 6, "magnetic_order": "none"}, "notes_on_the_results": {"notes": ["Every transition is moved up by 0.65 eV, which without the coupling would make the least direct gap 2.82 eV, as in HSE06. The coupling narrows r²SCAN's least direct gap by 0.76 eV, to 1.40 eV, which the shift makes 2.05 eV. It narrows r²SCAN's band gap by 0.76 eV, and the same change turns the 2.82 eV in HSE06 into 2.05 eV.", "The absorption at 589 nm is rough: near that height above the edge, a sum on this k-mesh without the coupling is up to 130% off the converged absorption. The absorption that is given below without the coupling is the converged one.", "Some polarisation reaches 1 per μm at 2.08 eV, and at 3.27 eV all of them do, a spread of 1.20 eV. By axis, it is first reached at 2.08 eV across c and 3.27 eV along c.", "Up to 9 eV, the mean ε₂, smoothed by 0.1 eV, has peaks of 1.4 at 2.8 eV, 5.2 at 4.1 eV, 3.9 at 4.7 eV and 6.3 at 5.9 eV.", "Light of 589 nm lies above the direct gap, so the index there is the real part of a complex one, which we haven't tested and which can change fast with the wavelength. The mean index rises by 0.1072 from 656 to 486 nm, for an Abbe number of 12.8, which doesn't count, since the crystal absorbs at or near those wavelengths.", "Sunlight (AM1.5G) offers 13.4 mA/cm² above the band gap of 2.05 eV, of which a film 500 nm thick on a mirror, with no reflection at its front, absorbs 12.3. With only the radiative loss of a perfect absorber with that gap, a film's efficiency would be 19.9%.", "Without the coupling, by the same functional and shift, absorption would reach 1 per μm at 3.11 eV, which is 0.29 eV above its band gap of 2.82 eV; the spread between polarisations would be 0.80 eV; the index at 589 nm would be 2.20; the Abbe number would be 12.0; a film's efficiency would be 3.4%.", "The remaining notes are on the crystal's structure and ground state.", "The ground state's band edges weren't searched for again with spin–orbit coupling, so its gap with that may be too wide."]}, "run_times": {"this_property": ["r²SCAN single point (34 atoms, 16 k-points): 21 s on 4 vCPUs (AMD EPYC).", "r²SCAN single point (34 atoms, 72 k-points): 23 s on 16 vCPUs (AMD EPYC).", "r²SCAN single point with band energies (34 atoms, 16 k-points, bands at 14 k-points): 23 s on 16 vCPUs (AMD EPYC).", "r²SCAN single point with band energies (34 atoms, 16 k-points, bands at 3 k-points): 31 s on 4 vCPUs (AMD EPYC).", "HSE06 single point with band energies (34 atoms, 16 k-points, bands at 4 k-points): 62 s on 32 vCPUs (AMD EPYC).", "r²SCAN+SOC single point with band energies (34 atoms, 16 k-points, with a search for the band edges over many further k-points): 36 s on 16 vCPUs (AMD EPYC).", "r²SCAN+SOC single point with independent-particle optics (34 atoms, 50 k-points, 1,350-point k-mesh for the optics, 620 bands): 35 min on 16 vCPUs (AMD EPYC).", "r²SCAN single point with independent-particle optics (34 atoms, 50 k-points, 1,350-point k-mesh for the optics, 310 bands): 8.1 min on 16 vCPUs (AMD EPYC).", "r²SCAN single point with independent-particle optics (34 atoms, 32 k-points, 310 bands, k·p interpolation between the k-points): 3.5 min on 4 vCPUs (AMD EPYC).", "Together these used 13 vCPU-hours."]}}